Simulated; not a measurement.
{"material": "amorphous P₀.₈B₀.₂O₁.₆₇N₀.₄₂ on 4H-SiC", "family": "amorphous insulators on GaN and silicon carbide", "design": {"channel": "4H-SiC", "host": "P", "guest": "B", "share": 0.2, "nitrogen": 0.2}, "what": "one cell of amorphous P₀.₈B₀.₂O₁.₆₇N₀.₄₂", "formula": "B7N15O58P28", "method": "Quenched from the melt with the learned potential PET-MAD, which also gave the vibrations, and relaxed with its cell in r²SCAN (our DFT code). The gap with vibrations is from one snapshot, so its difference from the gap at rest is noisy. A gap is at Γ. It passes over one filled level for every 20 anions, and up to as many empty ones that are spread over fewer than ten atoms. The optical permittivity is from r²SCAN in VASP.", "check_against_measurements": {"summary": "Barriers for holes were compared with 18 photoemission values from three groups, mostly of simple oxides on GaN. A change of insulator within one group's values was 0.63 eV off, against 1.03 eV for predicting no change, but among the metal oxides alone it was hardly better than predicting no change. Barriers for electrons failed the same check (1.6 eV off, no better than no change), and oxynitrides, the interface's own dipole and the other properties are unchecked.", "properties": {"barrier for holes": {"bar": "missed, with an error in a change of 0.63 eV, where 0.5 was allowed and predicting no change gives 1.03", "least_change_taken_as_resolved": "0.65 eV"}}, "failed": {"barrier for electrons": "an error in a change of 1.63 eV, against a bar of 0.50 and 1.60 for predicting no change"}}, "known_limit": "Against 12 measured cases on GaN and SiC, ten of this method's conduction edges were within about 0.8 eV, as often high as low. MgO's was about 3 eV too low, and that of an oxide of Al and Ti 1.5 eV too high. So a change in the barrier for electrons between insulators was no better than predicting none.", "caveats": ["By our own rule, a cell is partly crystallised if its cations' strongest Bragg peak is over half a perfect crystal's. Glassy ones have 0.15 to 0.4 of it, and some lie between.", "The hybrid's gaps of these glasses can miss those of real films by about 2 eV either way. Silica's is 9.9 eV against a measured 8.9 (Afanas'ev and Stesmans, 2000), and MgO's barriers on GaN are 2.3 eV for holes and 0.1 for electrons, against a measured 1.2 and 2.8 (Supardan and colleagues, 2019)."], "quench_ps": 14.1, "partly_crystallised": false, "density_g_cm3": 1.958, "optical_permittivity_zz": 2.17, "gap_ev": {"r2scan": 4.921, "hse06": 5.949, "dielectric_dependent_pbe0": 8.852, "dielectric_dependent_pbe0_with_vibrations": 8.378}, "cations": {"B": {"anions_around": 3.0, "median_bond_angstrom": 1.375}, "P": {"anions_around": 3.929, "median_bond_angstrom": 1.568}}, "largest_force_left_ev_angstrom": 0.048, "structure_from_learned_potential": {"lattice_angstrom": [[12.359, 0.0, 0.0], [0.0, 12.359, 0.0], [0.0, 0.0, 12.359]], "sites_fractional": [["O", 0.9767, 0.4453, 0.4626], ["B", 0.9191, 0.1406, 0.3109], ["O", 0.9762, 0.2131, 0.9985], ["O", 0.5912, 0.5631, 0.8763], ["P", 0.6838, 0.6269, 0.1358], ["B", 0.6303, 0.4361, 0.3723], ["O", 0.8298, 0.5975, 0.4206], ["O", 0.5728, 0.9335, 0.4569], ["P", 0.2206, 0.4689, 0.3589], ["O", 0.7123, 0.2148, 0.0237], ["O", 0.166, 0.3281, 0.3324], ["O", 0.0447, 0.6532, 0.4711], ["P", 0.672, 0.2852, 0.9103], ["O", 0.011, 0.5763, 0.1399], ["O", 0.2234, 0.1394, 0.3787], ["O", 0.6373, 0.1706, 0.3965], ["P", 0.3475, 0.1433, 0.3374], ["P", 0.764, 0.7871, 0.2821], ["N", 0.1618, 0.5218, 0.2622], ["N", 0.0922, 0.9515, 0.7252], ["O", 0.5304, 0.1754, 0.1123], ["O", 0.1056, 0.4458, 0.0138], ["O", 0.9684, 0.3067, 0.6147], ["O", 0.5572, 0.2645, 0.8963], ["O", 0.9496, 0.8956, 0.8722], ["P", 0.3011, 0.1402, 0.9289], ["P", 0.2056, 0.5387, 0.9778], ["O", 0.5449, 0.7542, 0.931], ["N", 0.5232, 0.9823, 0.2523], ["O", 0.7655, 0.2814, 0.8395], ["N", 0.4037, 0.0556, 0.4105], ["O", 0.1086, 0.2146, 0.1246], ["O", 0.0404, 0.1363, 0.6468], ["P", 0.6532, 0.1752, 0.1238], ["P", 0.4056, 0.2196, 0.1368], ["P", 0.4183, 0.3677, 0.303], ["O", 0.8745, 0.8319, 0.3149], ["N", 0.2079, 0.6213, 0.0746], ["O", 0.1469, 0.5977, 0.878], ["O", 0.6968, 0.2475, 0.2162], ["P", 0.7198, 0.6226, 0.4539], ["O", 0.1818, 0.8965, 0.1187], ["P", 0.9152, 0.5035, 0.8627], ["O", 0.2965, 0.4745, 0.9413], ["O", 0.7332, 0.6039, 0.018], ["N", 0.1819, 0.1934, 0.9188], ["O", 0.6917, 0.7355, 0.367], ["O", 0.6802, 0.4109, 0.9774], ["P", 0.0725, 0.8266, 0.172], ["B", 0.0673, 0.0443, 0.6862], ["O", 0.0315, 0.508, 0.6251], ["O", 0.0285, 0.1719, 0.354], ["P", 0.6941, 0.5221, 0.9277], ["P", 0.096, 0.1667, 0.0032], ["N", 0.5816, 0.8941, 0.063], ["O", 0.9666, 0.4133, 0.8096], ["P", 0.5583, 0.6892, 0.8214], ["P", 0.7189, 0.2415, 0.3483], ["O", 0.0823, 0.7547, 0.7885], ["P", 0.6116, 0.9475, 0.1702], ["N", 0.183, 0.4892, 0.4776], ["O", 0.3622, 0.1183, 0.8321], ["P", 0.7313, 0.7224, 0.6618], ["P", 0.001, 0.4701, 0.078], ["O", 0.1577, 0.888, 0.9116], ["N", 0.3466, 0.4581, 0.3486], ["N", 0.4155, 0.3378, 0.1782], ["P", 0.1405, 0.6169, 0.1831], ["P", 0.9366, 0.4288, 0.584], ["O", 0.3604, 0.212, 0.0187], ["O", 0.9583, 0.6202, 0.8419], ["B", 0.9353, 0.9315, 0.2988], ["O", 0.7075, 0.8881, 0.2365], ["O", 0.8381, 0.7724, 0.6541], ["O", 0.8388, 0.2106, 0.3615], ["P", 0.0677, 0.5418, 0.4997], ["B", 0.0437, 0.2332, 0.5922], ["O", 0.538, 0.388, 0.3354], ["B", 0.5724, 0.7869, 0.0321], ["P", 0.9817, 0.2517, 0.1267], ["P", 0.5087, 0.9927, 0.378], ["O", 0.8253, 0.4503, 0.6143], ["O", 0.1235, 0.2457, 0.5148], ["N", 0.1218, 0.7311, 0.2367], ["O", 0.8941, 0.0282, 0.3254], ["P", 0.0522, 0.8736, 0.8199], ["O", 0.7188, 0.3652, 0.3777], ["N", 0.9592, 0.3715, 0.1488], ["P", 0.1759, 0.9561, 0.0113], ["N", 0.3468, 0.1343, 0.2102], ["N", 0.6744, 0.6621, 0.5656], ["O", 0.6863, 0.0561, 0.1442], ["O", 0.2801, 0.0249, 0.0003], ["B", 0.0646, 0.6569, 0.8383], ["O", 0.4576, 0.6754, 0.7638], ["O", 0.6651, 0.5296, 0.1985], ["O", 0.3909, 0.2583, 0.3741], ["O", 0.5873, 0.7021, 0.1124], ["O", 0.0788, 0.0407, 0.0208], ["O", 0.9193, 0.1681, 0.1911], ["O", 0.994, 0.8168, 0.0835], ["P", 0.1319, 0.2271, 0.391], ["O", 0.7879, 0.5233, 0.8432], ["O", 0.0364, 0.9194, 0.2564], ["O", 0.7779, 0.7051, 0.1846], ["O", 0.6308, 0.5377, 0.4143], ["O", 0.9093, 0.4907, 0.9918], ["N", 0.6697, 0.7276, 0.7719]]}, "structure_after_r2scan": {"lattice_angstrom": [[12.476, -0.787, -0.749], [-0.787, 11.916, -0.06], [-0.749, -0.06, 11.969]], "sites_fractional": [["O", 0.0258, 0.4515, 0.4716], ["B", 0.9145, 0.1494, 0.3096], ["O", 0.9351, 0.1934, 0.9825], ["O", 0.6048, 0.5701, 0.842], ["P", 0.6657, 0.6121, 0.1271], ["B", 0.6546, 0.4232, 0.399], ["O", 0.8618, 0.6163, 0.4352], ["O", 0.5008, 0.8876, 0.4552], ["P", 0.2737, 0.4961, 0.3801], ["O", 0.6766, 0.2072, 0.0148], ["O", 0.1903, 0.3518, 0.3249], ["O", 0.1127, 0.6678, 0.506], ["P", 0.6308, 0.2696, 0.891], ["O", 0.0421, 0.5566, 0.1968], ["O", 0.2036, 0.1413, 0.3505], ["O", 0.6455, 0.1507, 0.3918], ["P", 0.3254, 0.1336, 0.3217], ["P", 0.7482, 0.7949, 0.2932], ["N", 0.2406, 0.5774, 0.2868], ["N", 0.1297, 0.938, 0.7271], ["O", 0.5042, 0.1786, 0.1074], ["O", 0.1124, 0.4469, 0.0444], ["O", 0.0234, 0.2964, 0.6208], ["O", 0.5133, 0.2454, 0.8777], ["O", 0.9455, 0.8231, 0.7732], ["P", 0.2526, 0.1643, 0.9118], ["P", 0.2107, 0.5517, 0.0096], ["O", 0.5399, 0.752, 0.9], ["N", 0.4886, 0.9624, 0.2466], ["O", 0.7121, 0.26, 0.8165], ["N", 0.3638, 0.031, 0.3888], ["O", 0.0756, 0.2088, 0.1207], ["O", 0.0922, 0.1245, 0.6356], ["P", 0.6264, 0.1738, 0.1209], ["P", 0.3908, 0.2283, 0.1299], ["P", 0.434, 0.3655, 0.3205], ["O", 0.8682, 0.8388, 0.3195], ["N", 0.1908, 0.6562, 0.0827], ["O", 0.1622, 0.573, 0.8837], ["O", 0.6899, 0.2536, 0.2151], ["P", 0.7589, 0.629, 0.4753], ["O", 0.1584, 0.9237, 0.1252], ["P", 0.9165, 0.498, 0.8749], ["O", 0.3107, 0.5019, 0.0124], ["O", 0.7341, 0.5964, 0.0232], ["N", 0.1387, 0.2119, 0.9161], ["O", 0.7011, 0.7267, 0.3855], ["O", 0.6612, 0.4043, 0.9528], ["P", 0.0639, 0.8358, 0.1918], ["B", 0.1179, 0.0349, 0.6844], ["O", 0.098, 0.5046, 0.6489], ["O", 0.0256, 0.2111, 0.3374], ["P", 0.6946, 0.5223, 0.9133], ["P", 0.0558, 0.1646, 0.992], ["N", 0.5543, 0.8577, 0.0747], ["O", 0.9365, 0.3833, 0.8573], ["P", 0.5717, 0.7001, 0.7893], ["P", 0.7255, 0.235, 0.3515], ["O", 0.121, 0.7296, 0.7727], ["P", 0.58, 0.9306, 0.1802], ["N", 0.2372, 0.5025, 0.4997], ["O", 0.2853, 0.1531, 0.801], ["P", 0.7336, 0.7822, 0.6553], ["P", 0.0112, 0.4739, 0.0971], ["O", 0.1095, 0.8584, 0.9238], ["N", 0.3908, 0.4632, 0.3779], ["N", 0.4186, 0.3466, 0.1878], ["P", 0.1644, 0.6448, 0.2092], ["P", 0.9935, 0.4207, 0.593], ["O", 0.3386, 0.2329, 0.0036], ["O", 0.9784, 0.5954, 0.8142], ["B", 0.9381, 0.9399, 0.3101], ["O", 0.683, 0.895, 0.2675], ["O", 0.7679, 0.8913, 0.6084], ["O", 0.8443, 0.2141, 0.3611], ["P", 0.1301, 0.5511, 0.5233], ["B", 0.092, 0.2284, 0.5886], ["O", 0.556, 0.3653, 0.3619], ["B", 0.552, 0.7591, 0.0141], ["P", 0.9513, 0.2402, 0.1138], ["P", 0.4567, 0.9595, 0.369], ["O", 0.8867, 0.4335, 0.6213], ["O", 0.1593, 0.255, 0.5075], ["N", 0.1363, 0.7579, 0.2608], ["O", 0.9041, 0.0355, 0.3399], ["P", 0.0633, 0.8378, 0.7842], ["O", 0.7398, 0.3605, 0.396], ["N", 0.9397, 0.3644, 0.1327], ["P", 0.1392, 0.9581, 0.004], ["N", 0.3217, 0.1336, 0.1899], ["N", 0.7415, 0.6672, 0.5962], ["O", 0.6479, 0.0519, 0.1489], ["O", 0.2381, 0.0372, 0.9727], ["B", 0.0893, 0.6291, 0.8223], ["O", 0.4805, 0.67, 0.7035], ["O", 0.6563, 0.5163, 0.2002], ["O", 0.3879, 0.2475, 0.3778], ["O", 0.5622, 0.6546, 0.0716], ["O", 0.0401, 0.0304, 0.9934], ["O", 0.888, 0.1547, 0.1815], ["O", 0.9714, 0.8017, 0.1061], ["P", 0.1442, 0.2456, 0.3774], ["O", 0.7953, 0.5291, 0.8481], ["O", 0.0364, 0.9323, 0.274], ["O", 0.7407, 0.7228, 0.1824], ["O", 0.6646, 0.5281, 0.4438], ["O", 0.9407, 0.5379, 0.0057], ["N", 0.683, 0.7705, 0.7689]]}, "run_times": ["r²SCAN and HSE06 on the channel's crystal in our DFT code (8 atoms): 8 s on 16 vCPUs (Intel Xeon).", "melt, quench and vibrations of the glass with PET-MAD, 6 runs (108 atoms): 973 to 1,247 s each on 4 vCPUs (Intel Xeon).", "r²SCAN relaxation of the glass in our DFT code, 4 runs (108 atoms): 296 to 1,444 s each on 16 vCPUs (AMD EPYC, Intel Xeon).", "levels of the glass in our DFT code, once with HSE06 and twice with dielectric-dependent PBE0, 4 runs (108 atoms): 192 to 356 s each on 16 vCPUs (AMD EPYC, Intel Xeon).", "r²SCAN relaxation of the glass in our DFT code, with no result, 2 runs: 371 to 1,265 s each on 16 vCPUs (AMD EPYC).", "melt and quench of the insulator on the channel with PET-MAD, 10 runs (287 atoms): 872 to 4,203 s each on 16 vCPUs (AMD EPYC, Intel Xeon).", "r²SCAN relaxation of the stack in our DFT code, 10 runs (383 atoms): 335 to 662 s each on 16 vCPUs (Intel Xeon)."]}